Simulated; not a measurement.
{"formula": "RbCoO2", "space_group": "I-42d", "property": "magnetic ordering temperature, exchange couplings and magnons", "method": {"name": "r²SCAN linear response, with a classical Monte Carlo", "program": "The DFT code and UppASD 6.0.2"}, "notes": ["The spins are turned slightly, with all the electrons free to relax, and the energy is mapped on E = −Σ J e·e over pairs of unit vectors, so a positive J favours parallel spins.", "The magnons are from linear spin-wave theory without anisotropy.", "The response leaves out the U with which the crystal was relaxed.", "The Curie–Weiss temperature is much rougher than an ordering temperature, and can have the wrong sign where couplings compete.", "A coupling's neighbours are the number of such pairs that an atom of its first site has, on average.", "With the same couplings, quantum spins S would have mean-field and Curie–Weiss temperatures (S + 1)/S times as large as these classical ones.", "The remaining notes are on the crystal's structure and ground state.", "In our tests on oxides, the gap in r²SCAN with a U missed measured ones by 0.5 eV on average, and was about as often too wide as too narrow.", "r²SCAN+U can choose the wrong magnetic order, or give one to a crystal that really has none."], "caution": "Some of these results are doubtful; see the notes after them.", "values": {"neel_temperature_K": 754, "mean_field_temperature_K": 1140, "curie_weiss_temperature_K": -1000, "model_keeps_the_order": true, "magnon_bandwidth_meV": 174, "fastest_magnon_speed_km_per_s": 56, "mean_spins_with_what_they_induce_μB": {"Co": 3.48}, "chief_couplings": [{"pair": "Co–Co", "distance_Å": 3.48, "neighbours": 2, "spins": "opposed", "J_meV": -85.0}, {"pair": "Co–Co", "distance_Å": 3.48, "neighbours": 2, "spins": "opposed", "J_meV": -53.6}, {"pair": "Co–Co", "distance_Å": 5.56, "neighbours": 4, "spins": "parallel", "J_meV": 2.4}, {"pair": "Co–Co", "distance_Å": 5.56, "neighbours": 4, "spins": "parallel", "J_meV": 1.6}, {"pair": "Co–Co", "distance_Å": 5.93, "neighbours": 2, "spins": "parallel", "J_meV": 2.0}, {"pair": "Co–Co", "distance_Å": 5.93, "neighbours": 2, "spins": "parallel", "J_meV": -1.7}]}, "structure": {"cell": {"a": 5.928, "c": 7.31}, "sites": [["Rb", "4a", 0, 0, 0], ["Co", "4b", 0, 0, 0.5], ["O", "8d", 0.3945, 0.25, 0.125]], "relaxed_in": "r²SCAN+U (U = 2.3 eV on Co)", "starting_structure": "a guess, made by putting other elements into another crystal's structure, and relaxing or resizing it with learned potentials"}, "ground_state": {"method": "r²SCAN+U", "program": "dft", "energy_above_hull_meV_per_atom": 0, "magnetic_order": "antiferromagnetic"}, "notes_on_the_results": {"notes": ["In this calculation it is an insulator, with a gap of 0.39 eV. That is judged on a k-mesh, between whose points so narrow a gap may close.", "All of one atom's couplings add up to: Co +294 meV. In such a sum each counts as positive where it favours this order. The model fades them out between 7 and 14 Å, and each sum is of the faded ones, though the chief couplings are given whole. Pairs that the crystal's symmetry relates have different couplings in this order, which no Heisenberg model on a rigid lattice would give. The couplings are therefore averaged for all but the magnons, and then add up to: Co +294 meV. In the model, parallel spins lie 277 meV per spin above this order, with the structure held.", "In the model this order is stable against every small turn, so no spiral, canting or other order lies lower.", "The response is on a k-mesh of 216 points, with a smearing of 0.05 eV."]}, "run_times": {"this_property": ["r²SCAN single point (8 atoms, 5×5×5 k-mesh, spin-polarised, light settings): 62 s on 4 vCPUs (Intel Xeon).", "r²SCAN single point with exchange couplings (8 atoms, 6×6×6 k-mesh, spin-polarised): 2.3 min on 16 vCPUs (Intel Xeon).", "UppASD, classical Heisenberg Monte Carlo temperature scan with the model's ground state and spin waves (2 spins and 170 couplings per cell, supercells of some thousands of spins): 2.1 min on 2 vCPUs (AMD EPYC).", "Together these used 45 vCPU-minutes."]}}